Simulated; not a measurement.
{"formula": "K8H3Br4Cl", "space_group": "R-3m", "property": "spin–orbit splittings at the band edges", "method": {"name": "r²SCAN with spin–orbit coupling", "program": "dft", "known_error": "In our tests on 11 semiconductors with no atom heavier than tellurium, r²SCAN's split-off energies were typically 5% under the measured ones (in Carrier and Wei, arXiv:cond-mat/0403409), while its gaps are usually too narrow, and its spin splittings have had only one test against measurement (Sakano et al., arXiv:1205.3005)."}, "notes": ["The bands, and so the gap, were made self-consistent with spin–orbit coupling, with no atom moved.", "The crystal has an inversion, which with time reversal keeps every level twofold, so no band's spins are split.", "Coordinates of k are in the reciprocal axes of the conventional cell.", "The remaining notes are on the crystal's structure and ground state.", "The gap in r²SCAN+rVV10 is typically 20 to 30% too narrow, by our tests."], "structure": {"cell": {"a": 8.778, "c": 21.666}, "sites": [["K", "6c", 0, 0, 0.2401], ["K", "18h", 0.1621, 0.8379, 0.092], ["H", "9d", 0.5, 0, 0.5], ["Br", "3a", 0, 0, 0], ["Br", "9e", 0.5, 0, 0], ["Cl", "3b", 0, 0, 0.5]], "relaxed_in": "r²SCAN+rVV10", "starting_structure": "a calculated one from the Alexandria database"}, "values": {"r²SCAN_gap_without_the_coupling_eV": 4.33, "r²SCAN_gap_with_the_coupling_eV": 4.33, "valence_top_at": "zone-boundary point k = (0, 0, 1.5)", "conduction_bottom_at": "zone-boundary point k = (0, 0, 1.5)", "valence_spin_splitting_meV": 0, "valence_spin_splitting_coefficient_α_eV_Å": 0, "conduction_spin_splitting_meV": 0, "conduction_spin_splitting_coefficient_α_eV_Å": 0}, "ground_state": {"method": "r²SCAN+rVV10", "program": "dft", "energy_above_hull_meV_per_atom": 28, "magnetic_order": "none"}, "notes_on_the_results": {"notes": ["Without the coupling, the valence edge at the zone-boundary point k = (0, 0, 1.5) has three levels within 246 meV. With it, the second pair of levels there lies under 1 meV lower than the first, and the third 240 meV lower. The closest fit to one threefold level has a split-off energy of under 1 meV. That doesn't count as a value, since the fit misses one of the levels by 3.7 meV.", "Without the coupling, the conduction edge isn't a threefold level that lies clear of the other bands, so it gets no split-off energy."]}, "run_times": {"this_property": ["r²SCAN single point, 2 runs (16 atoms): 6 s (108 k-points) and 11 s (3×3×3 k-mesh) on 4 vCPUs.", "r²SCAN single point with band energies (16 atoms, 3×3×3 k-mesh, bands at 36 k-points): 7 s on 16 vCPUs (Intel Xeon).", "r²SCAN single point with band energies (16 atoms, 3×3×3 k-mesh, bands at 22 k-points): 19 s on 4 vCPUs (Intel Xeon).", "r²SCAN+SOC single point with band energies (16 atoms, 3×3×3 k-mesh, with a search for the band edges over many further k-points): 14 s on 16 vCPUs (Intel Xeon).", "Together these used 8.0 vCPU-minutes."]}}